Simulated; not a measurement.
{"formula": "Hf2Zr3P2Te4", "space_group": "R-3m", "property": "one free layer's structure and bands, and the energy to peel it off the crystal", "method": {"name": "r²SCAN+rVV10", "program": "dft", "known_error": "In our tests its exfoliation energies lay within the wide scatter of measurements for three crystals and 35% under the one measurement for a fourth, and of gapless layers only graphene has been compared, whose work function it put 0.3 eV too low."}, "notes": ["The layer's values leave out spin–orbit coupling.", "The shortest contact between the crystal's layers is Te–Te.", "The layer was relaxed with about 14 Å of vacuum between its images, keeping its symmetry, and wasn't tested for distortions or unstable vibrations. Its cell is converged to about 0.3% by its stress, with any steps made between relaxations in fixed cells.", "The space group and the ground state are the bulk crystal's, as are the sizes of the errors in the later notes, though their warnings about the method hold for the layer too."], "caution": "Some of these results are doubtful; see the notes after them.", "structure": {"free_layer": {"layer_group_in_its_standard_setting": "p-3m1", "cell": {"a": 3.8, "b": 3.8, "gamma": 120.0}, "columns": ["element", "x", "y", "height_Å"], "atoms": [["Hf", 0.6667, 0.3333, -6.706], ["Hf", 0.3333, 0.6667, 6.706], ["Zr", 0.0, 0.0, -3.942], ["Zr", 0.0, 0.0, 0.0], ["Zr", 0.0, 0.0, 3.942], ["P", 0.3333, 0.6667, -5.327], ["P", 0.6667, 0.3333, 5.327], ["Te", 0.0, 0.0, -8.571], ["Te", 0.6667, 0.3333, -1.914], ["Te", 0.3333, 0.6667, 1.914], ["Te", 0.0, 0.0, 8.571]], "relaxed_in": "r²SCAN+rVV10"}, "bulk_crystal": {"cell": {"a": 3.8, "c": 61.509}, "sites": [["Hf", "6c", 0, 0, 0.4424], ["Zr", "3a", 0, 0, 0], ["Zr", "6c", 0, 0, 0.0641], ["P", "6c", 0, 0, 0.2467], ["Te", "6c", 0, 0, 0.1394], ["Te", "6c", 0, 0, 0.3644]], "relaxed_in": "r²SCAN+rVV10", "starting_structure": "a calculated one, made by putting other elements into a structure from the Materials Project or the Crystallography Open Database and relaxing it with the learned potential PET-OMat"}}, "values": {"exfoliation_energy_meV_per_Å2": 22.8, "exfoliation_energy_meV_per_atom": 26, "layer_band_gap_eV": 0.0, "layer_states_at_fermi_level_per_eV_per_atom": 0.24, "layer_band_overlap_eV": 0.65, "layer_work_function_eV": 5.19, "layer_magnetic_order": "none", "layer_thickness_between_outermost_nuclei_Å": 17.14, "layer_strain_when_freed_percent": 0.0, "layer_spacing_in_the_crystal_Å": 20.5, "shortest_contact_between_layers_Å": 4.01}, "ground_state": {"method": "r²SCAN+rVV10", "program": "dft", "energy_above_hull_meV_per_atom": 19, "magnetic_order": "none"}, "notes_on_the_results": {"notes": ["The layer's bands overlap only slightly, and the method makes gaps too narrow, so the real layer may have one."]}, "run_times": {"this_property": ["r²SCAN+rVV10 single point, 9 runs (11 atoms): from 9 s (225 k-points, cell with vacuum) to 48 s (900 k-points) on 16 vCPUs, summing to 3.8 min.", "r²SCAN+rVV10 relaxation in a fixed cell, 2 runs (11 atoms, 225 k-points, cell with vacuum, 4 steps): 12 to 16 s each on 16 vCPUs (AMD EPYC).", "r²SCAN+rVV10 single point with band energies, 3 runs (11 atoms, 225 k-points, cell with vacuum): from 17 s (bands at 68 k-points) to 36 s (bands at 299 k-points) on 16 vCPUs (AMD EPYC), summing to 73 s.", "Together these used 87 vCPU-minutes."]}}